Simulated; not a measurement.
{"formula": "Na2Rh3O6", "space_group": "C2/m", "property": "plasma frequency and Fermi velocity", "method": {"name": "r²SCAN", "program": "The DFT code and BoltzTraP2 26.3.1", "known_error": "In our tests on 28 metals, its plasma frequencies missed the measured ones by 13% in the median and were mostly too high, most of all in the magnets Fe and FeSn, at 1.7 and 2.6 times the measured."}, "notes": ["The sums over the Fermi surface are at 300 K, without spin–orbit coupling. The plasma frequency is Drude's, unscreened. All electrons are taken to have one mean free path λ, which isn't calculated. Correlations that make electrons heavier are left out.", "These are the figures of the magnetic order that is given, and can change much with that order.", "The remaining notes are on the crystal's structure and ground state.", "Without a U, r²SCAN can turn an insulating oxide or halide with moments into a metal.", "r²SCAN can give a metal moments that are too large, or that the real one lacks, and can choose the wrong order."], "caution": "Some of these results are doubtful; see the notes after them.", "structure": {"cell": {"a": 5.328, "b": 9.208, "c": 5.536, "beta": 108.65}, "sites": [["Na", "4g", 0, 0.1668, 0], ["Rh", "2c", 0, 0, 0.5], ["Rh", "4h", 0, 0.3349, 0.5], ["O", "4i", 0.265, 0, 0.3059], ["O", "8j", 0.2281, 0.1684, 0.6894]], "relaxed_in": "r²SCAN", "starting_structure": "a calculated one from the Alexandria database"}, "values": {"plasma_frequency_eV": 1.15, "rms_fermi_velocity_1e5_m_per_s": 1.43, "resistivity_times_mean_free_path_1e-16_ohm_m2": 64.2, "lowest_plasma_frequency_eV": 0.28, "highest_plasma_frequency_eV": 1.51, "resistivity_times_mean_free_path_along_best_axis_1e-16_ohm_m2": 39.4, "resistivity_times_mean_free_path_along_worst_axis_1e-16_ohm_m2": 466, "spin_polarisation_of_current_percent": -98}, "ground_state": {"method": "r²SCAN", "program": "dft", "energy_above_hull_meV_per_atom": 22, "magnetic_order": "ferromagnetic", "kind_of_order_is_decided_in_this_method": false}, "notes_on_the_results": {"notes": ["The plasma frequency is 1.51 eV along a, 1.28 along b and 0.28 normal to the ab plane, with a root mean square of 1.15.", "The resistivity times λ is 39.4 × 10⁻¹⁶ Ω m² along a, 52.0 along b and 466 normal to the ab plane, with a harmonic mean of 64.2.", "The mean plasma frequency is 0.12 eV for the majority spin and 1.15 eV for the minority spin, which add in squares. In these sums the two spins have 0.03 and 0.26 states per eV and atom, with root-mean-square velocities of 0.48 and 1.50 × 10⁵ m/s. With one relaxation time, the current's spin polarisation is 98%, in favour of the minority spin.", "A check of the slopes at some points suggests that the interpolation makes the plasma frequency about 5% too low.", "The remaining notes are on the crystal's structure and ground state.", "The magnetic order is undecided, since the lowest states are too close to rank with confidence."]}, "run_times": {"this_property": ["r²SCAN single point with band energies, 22 runs (11 atoms, 800 k-points, spin-polarised): from 15 s (bands at 320 k-points) to 1.9 min (bands at 946 k-points) on 16 vCPUs, summing to 14 min.", "BoltzTraP2, band interpolation and Boltzmann transport, 3 runs (11 atoms, 10 bands): from 4 s (165 irreducible k-points) to 8 s (1,161 irreducible k-points) on 4 vCPUs (AMD EPYC), summing to 17 s.", "BoltzTraP2, band interpolation and Boltzmann transport, 2 runs (11 atoms, 10 bands): 32 s (3,312 irreducible k-points) and 4.2 min (9,462 irreducible k-points) on 32 vCPUs (AMD EPYC).", "Together these used 6.3 vCPU-hours."]}}